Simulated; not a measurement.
{"formula": "Sc3Mn2Ga6", "space_group": "Pnma", "property": "magnetocrystalline anisotropy and orbital moments", "method": {"name": "r²SCAN with spin–orbit coupling, in the projected form, by second variation, summed by tetrahedra, without the spins' canting", "program": "dft", "known_error": "On 20 ferromagnetic metals in our tests, given their measured structures and orders, it had the measured easy direction for 16 and the anisotropy constant within a factor of two for 10, but another order can reverse its sign. r²SCAN has no unique form for spins that can tilt. On 60 random magnets with small cells, in the DFT code but with smearing, older PAW data and coarser k-meshes, the spin–orbit part in its multicollinear form, which we trust less, differed from the projected form's by a median of 21%, and had the other sign for 6."}, "notes": ["These values belong to the calculated collinear order, which may well not be the real one, and another order would have others.", "The anisotropy is for 0 K, and includes the dipolar energy. We haven't tested the orbital moments against measurements.", "The remaining notes are on the crystal's structure and ground state.", "r²SCAN can give a metal moments that are too large, or that the real one lacks, and can choose the wrong order."], "caution": "The crystal's structure or ground state is in some doubt; see the notes after the results.", "values": {"anisotropy_constant_MJ_per_m3": 0.059, "anisotropy_energy_meV_per_magnetic_atom": 0.034, "easy_axis": "[0 −0.16 1]", "hard_axis": "[0 1 0.10]", "direction_is_clear_of_the_k_point_error": true, "orbital_moments_μB": {"spins along [0 −0.16 1]": {"Sc2": -0.003, "Mn1": 0.014, "Mn2": 0.009}, "spins along a": {"Sc2": -0.003, "Mn1": 0.014, "Mn2": 0.012}}}, "structure": {"cell": {"a": 8.059, "b": 8.511, "c": 10.767}, "sites": [["Sc", "4c", 0.0494, 0.25, 0.0677], ["Sc", "8d", 0.0621, 0.5567, 0.6419], ["Mn", "4c", 0.1411, 0.25, 0.7668], ["Mn", "4c", 0.189, 0.25, 0.5165], ["Ga", "4c", 0.2246, 0.25, 0.284], ["Ga", "4c", 0.4003, 0.25, 0.9197], ["Ga", "8d", 0.114, 0.5827, 0.1502], ["Ga", "8d", 0.2043, 0.005, 0.9147]], "relaxed_in": "r²SCAN", "starting_structure": "a measured one from the Crystallography Open Database"}, "ground_state": {"method": "r²SCAN", "program": "dft", "energy_above_hull_meV_per_atom": 4, "magnetic_order": "antiferromagnetic", "kind_of_order_is_decided_in_this_method": false}, "notes_on_the_results": {"notes": ["In the calculated order, spins are parallel out to 4.99 Å, and opposed in half of the Mn1–Mn2 pairs at 5.22 Å and in half of the Mn2–Mn2 pairs at 5.25 Å. An element's sites are numbered as they come in the structure. The real crystal's pattern can be another.", "Spin–orbit coupling is added to the collinear state by second variation. In r²SCAN the spin moments within atomic spheres are Sc1 ±0.10; Sc2 ±0.23 and ±0.06; Mn1 ±3.53; Mn2 ±3.11; Ga2 ±0.04; Ga3 ±0.04; Ga4 ±0.03 and 0.00 μB.", "The easiest direction is [0 −0.16 1]. Spins along a cost 0.0338 meV per magnetic atom more, and along [0 1 0.10], the hardest, 0.0584. The barrier between the first two is K = 0.059 MJ/m³, to within about 0.002 from the k-points and how they are summed. The order has less symmetry than the crystal, and these directions are for one of its domains.", "In meV per magnetic atom, the energy along a less that along [0 −0.16 1] is made of +0.0142 from spin–orbit coupling in second variation with smearing, +0.0018 from removing the smearing and +0.0178 from the dipolar fields between the atoms (without a sample's shape). Half the change in each element's spin–orbit energy is Sc +0.0039, Mn +0.0095, Ga +0.0013. That splits what two elements cause together equally between them, and would add up to the first part if second order were exact.", "Orbital moments are means over a site's atoms, projected on orthogonalised (Löwdin) atomic orbitals, in second variation, and positive where parallel to the atom's spin.", "The dipolar part is summed over the spin density of the run without spin–orbit coupling. It leaves out each atom's field on itself, taking an atom to be all the points that lie nearest to it. With touching spheres as the atoms, it would be +0.0159 meV per magnetic atom, in place of +0.0178.", "In its projected form, r²SCAN sees the spin density only along the direction that is being tested, so a tilt of the spins away from that direction has no exchange field. Symmetry lets the spins cant when they lie along some of these directions. The projected form leaves out the energy of that canting, which can exceed the whole anisotropy, and reverse its sign.", "The finest k-mesh has 360 points. The directions' energies are summed on it by tetrahedra, which have no smearing but converge more slowly with the k-mesh. The density, the spin and orbital moments and the elements' shares have a Gaussian smearing of 0.1 eV. The PAW data and the cutoff, of 528 eV, are the defaults of the DFT code.", "The remaining notes are on the crystal's structure and ground state.", "The magnetic order is undecided, since the lowest states are too close to rank with confidence.", "In its magnetic order, a distortion shifts atoms by up to 0.02 Å, which is averaged out in the structure that is given."]}, "run_times": {"this_property": ["r²SCAN single point (88 atoms, 45 k-points, spin-polarised): 3.8 min on 60 vCPUs (Intel Xeon).", "NumPy and SciPy, dipolar sum over the spin density: 74 s on 60 vCPUs (Intel Xeon).", "r²SCAN single point with force-theorem magnetic anisotropy, continued from the converged state (88 atoms, 45 k-points, 360-point k-mesh for the non-self-consistent bands, spin-polarised): 41 min on 60 vCPUs (Intel Xeon).", "Together these used 46 vCPU-hours."]}}